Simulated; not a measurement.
{"formula": "Ca3VCl8", "space_group": "R-3m", "property": "electric field gradients and quadrupole couplings", "method": {"name": "r²SCAN+U+rVV10 (U = 1 eV on V)", "program": "dft", "known_error": "In our tests on 74 crystals, none a known magnet or with a U, 83 quadrupole couplings lay typically 10% from the measured ones, but small ones can be far off, and in four salts with nearly degenerate d orbitals Fe's Mössbauer splittings were mostly 1.6 to 3 times too large."}, "notes": ["The gradients are for atoms at rest. Vzz is the tensor's principal value of largest size. A coupling is the size of eQVzz/h, for the isotope's tabulated quadrupole moment Q (Stone, IAEA, INDC(NDS)-0833, 2021). A site's number counts its element's sites in the structure's order.", "The gradients are those of the magnetic state, whose order, uneven filling of the orbitals or slight distortion can give a site a gradient or an asymmetry that the structure's symmetry forbids. Where it makes a site's atoms differ, the largest is given. An NQR line leaves out the hyperfine field of that order, which would split it.", "The remaining notes are on the crystal's structure and ground state.", "In our tests on five chlorides and bromides, the gap in r²SCAN with a U was up to 1.5 eV too narrow.", "r²SCAN+U+rVV10 can choose the wrong magnetic order, or give one to a crystal that really has none."], "caution": "The crystal's structure or ground state is in some doubt; see the notes after the results.", "structure": {"cell": {"a": 7.927, "c": 17.194}, "sites": [["Ca", "9d", 0.5, 0, 0.5], ["V", "3b", 0, 0, 0.5], ["Cl", "6c", 0, 0, 0.2489], ["Cl", "18h", 0.1552, 0.8448, 0.5805]], "relaxed_in": "r²SCAN+U+rVV10 (U = 1 eV on V)", "starting_structure": "a calculated one from the Alexandria database"}, "values": {"sites": {"Ca": {"Vzz_1e21_V_per_m2": 1.81, "asymmetry": 0.05, "isotope": "43Ca", "quadrupole_coupling_size_MHz": 1.79, "highest_NQR_line_MHz": 0.383}, "V": {"Vzz_1e21_V_per_m2": 0.093, "asymmetry": 0.01, "isotope": "51V", "quadrupole_coupling_size_MHz": 0.117, "highest_NQR_line_MHz": 0.025}, "Cl1": {"Vzz_1e21_V_per_m2": -0.75, "asymmetry": 0.0, "Vzz_axis": "along c", "isotope": "35Cl", "quadrupole_coupling_size_MHz": 1.48, "highest_NQR_line_MHz": 0.742}, "Cl2": {"Vzz_1e21_V_per_m2": 4.58, "asymmetry": 0.29, "Vzz_axis": "at 14° to its shortest bond (to V)", "isotope": "35Cl", "quadrupole_coupling_size_MHz": 9.05, "highest_NQR_line_MHz": 4.59}}}, "ground_state": {"method": "r²SCAN+U+rVV10", "program": "dft", "energy_above_hull_meV_per_atom": 41, "magnetic_order": "antiferromagnetic", "kind_of_order_is_decided_in_this_method": false}, "notes_on_the_results": {"notes": ["By Löwdin's projections, Cl1's p orbital along the axis of Vzz holds 1.85 electrons, and the two across it 1.83 each on average; Cl2's p orbital along the axis of Vzz holds 1.81 electrons, and the two across it 1.87 each on average. These counts move charge from anions to cations, so they compare only between sites with like neighbours, and to about 0.03 electron. In our tests an imbalance of under 0.2 electron followed the gradient poorly.", "The remaining notes are on the crystal's structure and ground state.", "The magnetic order is undecided, since the lowest states are too close to rank with confidence. The spins lie 7.3 Å or more apart and hardly couple, so they would be paramagnetic at all but the lowest temperatures.", "The gap depends on the order: in r²SCAN+U+rVV10 and on the same k-points, another state, with a net moment of 3.0 μB per formula unit, has a gap that is 0.10 eV narrower."]}, "run_times": {"this_property": ["r²SCAN+U+rVV10 single point with electric field gradients (24 atoms, 108 k-points, spin-polarised): 55 s on 16 vCPUs (Intel Xeon).", "r²SCAN+U+rVV10 single point (24 atoms, 108 k-points, spin-polarised): 29 s on 16 vCPUs (AMD EPYC).", "Together these used 22 vCPU-minutes."]}}